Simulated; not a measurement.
{"formula": "C24H16Cd2N18", "space_group": "P-1", "property": "orbital make-up of the electronic states", "method": {"name": "r²SCAN+rVV10, with Löwdin's projections of the states", "program": "our DFT code", "known_error": "In our tests on 61 crystals, our DFT code and VASP agreed within 0.05 eV on a centre and 1 point on a share nine times in ten, but another choice of orbitals often changes a share by 10 to 60% of itself, and typically moves a centre by 0.1 eV, or by 0.3 for an early metal's d and 0.7 for a metal's p."}, "notes": ["Our DFT code projects the states on free atoms' orbitals, made orthogonal by Löwdin's method, and our own script averages over energy, so counts and shares are approximate.", "A shell's centre is the mean energy of the middle 80% of its filled states, over all its element's atoms, and its marks are the means around their 10% and 90% points. Its count includes its share of the bonds, so a formally empty shell has one too.", "In our tests against measurement (in arXiv:1505.05245 and arXiv:2007.11150), r²SCAN put the d states of Zn and Cd 1.6 to 3.2 eV too high.", "Energies are from the valence-band top, and states are counted down to −12 eV, or −17 for Cd 4d. A shell may have gaps between its marks, so its centre is a mean and needn't be a level. Weight in a distant band can pull a mark far out, and the centre too.", "The shares of the highest filled and the lowest empty state are means over any states that are degenerate with them. Those within 0.3 eV can differ, since a flatter band nearby can outweigh that state.", "The rest of the states lies in shells that aren't named, such as most elements' outer s, or in no orbital, as between the atoms. Most metals' empty p shells aren't projected on, so their neighbours' counts and shares take in part of that weight.", "The remaining notes are on the crystal's structure and ground state.", "r²SCAN makes azides too stable beside N₂. So an azide can seem stable though the real one would release energy by giving off N₂.", "The gap in r²SCAN+rVV10 is typically 20 to 30% too narrow, by our tests."], "caution": "Some of these results are doubtful; see the notes after them.", "values": {"filled_shells": {"Cd 4d": {"electrons_per_atom": 10.0, "centre_eV": -6.78, "lower_mark_eV": -7.9, "upper_mark_eV": -5.0}, "C 2p": {"electrons_per_atom": 2.7, "centre_eV": -5.56, "lower_mark_eV": -10.3, "upper_mark_eV": -1.9}, "N 2p": {"electrons_per_atom": 3.4, "centre_eV": -4.3, "lower_mark_eV": -8.1, "upper_mark_eV": -0.3}, "H 1s": {"electrons_per_atom": 0.7, "centre_eV": -6.41, "lower_mark_eV": -10.5, "upper_mark_eV": -3.7}}, "shares_within_0.3_eV_of_the_valence_band_top_percent": {"N 2p": 93, "C 2p": 2, "Cd 4d": 2, "the rest": 2}, "shares_within_0.3_eV_of_the_conduction_band_bottom_percent": {"C 2p": 64, "N 2p": 32, "the rest": 4}, "shares_of_the_highest_filled_state_percent": {"N 2p": 93, "Cd 4d": 3, "C 2p": 2, "the rest": 2}, "shares_of_the_lowest_empty_state_percent": {"C 2p": 80, "N 2p": 16, "the rest": 3}}, "structure": {"cell": {"a": 7.874, "b": 8.635, "c": 9.943, "alpha": 76.7, "beta": 73.88, "gamma": 82.66}, "sites": [["Cd", "2i", 0.2061, 0.3725, 0.469], ["C", "2i", 0.0326, 0.1047, 0.3708], ["C", "2i", 0.0871, 0.1962, 0.1014], ["C", "2i", 0.0951, 0.2191, 0.2337], ["C", "2i", 0.1069, -0.0018, 0.5879], ["C", "2i", 0.1613, 0.3052, 0.9789], ["C", "2i", 0.2493, 0.4444, 0.1268], ["C", "2i", 0.2441, 0.4317, 0.9915], ["C", "2i", 0.2418, 0.007, 0.6643], ["C", "2i", 0.2983, 0.8764, 0.7567], ["C", "2i", 0.4475, 0.1605, 0.6871], ["C", "2i", 0.4317, 0.8921, 0.818], ["C", "2i", 0.4915, 0.9633, 0.2172], ["N", "2i", 0.0811, 0.6422, 0.3884], ["N", "2i", 0.1066, 0.7282, 0.2734], ["N", "2i", 0.1306, 0.0985, 0.4617], ["N", "2i", 0.1328, 0.8131, 0.1619], ["N", "2i", 0.1765, 0.3415, 0.2446], ["N", "2i", 0.2357, 0.5277, 0.6402], ["N", "2i", 0.3168, 0.1474, 0.6299], ["N", "2i", 0.3786, 0.5441, 0.646], ["N", "2i", 0.4821, 0.4414, 0.3379], ["H", "2i", 0.0281, 0.0935, 0.0936], ["H", "2i", 0.1537, 0.291, 0.8754], ["H", "2i", 0.2388, 0.7643, 0.779], ["H", "2i", 0.3165, 0.5384, 0.1419], ["H", "2i", 0.307, 0.5176, 0.8991], ["H", "2i", 0.3858, 0.945, 0.1732], ["H", "2i", 0.4756, 0.7919, 0.8913], ["H", "2i", 0.5062, 0.2746, 0.6557]], "relaxed_in": "r²SCAN+rVV10", "starting_structure": "a measured one from the Crystallography Open Database"}, "ground_state": {"method": "r²SCAN+rVV10", "program": "our DFT code", "energy_above_hull_meV_per_atom": 294, "magnetic_order": "none"}, "notes_on_the_results": {"notes": ["What a shell has below the lowest energy that is counted, as in the 2s bands of N, O and F, is left out, so its count can be short. That limit may run through a band here, so the marks and centres of C 2p and H 1s may depend on it.", "The remaining notes are on the crystal's structure and ground state.", "Its volume ends 6% smaller than in the measured structure from which it began. The calculation leaves out thermal and zero-point expansion."]}, "run_times": {"this_property": ["Our DFT code, r²SCAN+rVV10 single point with density of states (60 atoms, 36 k-points, 336-point k-mesh for the density of states): 3.0 min on 16 vCPUs (AMD EPYC)."]}}